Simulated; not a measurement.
{"material": "amorphous Hf₀.₆Si₀.₄O₂ on GaN", "family": "amorphous insulators on GaN and silicon carbide", "design": {"channel": "GaN", "host": "Hf", "guest": "Si", "share": 0.4, "nitrogen": 0}, "what": "one periodic stack of amorphous Hf₀.₆Si₀.₄O₂ and GaN(0001), with two interfaces", "formula": "Ga120Hf22H18N120O83Si15", "method": "Quenched from the melt with the learned potential PET-MAD, and partly relaxed in r²SCAN with the channel's inner planes held. The barriers use this stack's line-up, HSE06 edges for the channel, and dielectric-dependent PBE0 edges for the vibrating glass. The channel is two mirrored halves, whose backs are capped with hydrogen and face each other across a gap.", "check_against_measurements": {"summary": "Barriers for holes were compared with 18 photoemission values from three groups, mostly of simple oxides on GaN. A change of insulator within one group's values was 0.63 eV off, against 1.03 eV for predicting no change, but among the metal oxides alone it was hardly better than predicting no change. Barriers for electrons failed the same check (1.6 eV off, no better than no change), and oxynitrides, the interface's own dipole and the other properties are unchecked.", "properties": {"barrier for holes": {"bar": "missed, with an error in a change of 0.63 eV, where 0.5 was allowed and predicting no change gives 1.03", "least_change_taken_as_resolved": "0.65 eV"}}, "failed": {"barrier for electrons": "an error in a change of 1.63 eV, against a bar of 0.50 and 1.60 for predicting no change"}}, "known_limit": "Against 12 measured cases on GaN and SiC, ten of this method's conduction edges were within about 0.8 eV, as often high as low. MgO's was about 3 eV too low, and that of an oxide of Al and Ti 1.5 eV too high. So a change in the barrier for electrons between insulators was no better than predicting none.", "caveats": ["By our own rule, a cell is partly crystallised if its cations' strongest Bragg peak is over half a perfect crystal's. Glassy ones have 0.15 to 0.4 of it, and some lie between.", "The hybrid's gaps of these glasses can miss those of real films by about 2 eV either way. Silica's is 9.9 eV against a measured 8.9 (Afanas'ev and Stesmans, 2000), and MgO's barriers on GaN are 2.3 eV for holes and 0.1 for electrons, against a measured 1.2 and 2.8 (Supardan and colleagues, 2019)."], "against_photoemission": "This very pair wasn't compared. In the check's HfO₂ on GaN, the barrier for holes is 0.31 eV above the median of 2 series of measurements (whose values span 1.3 eV). This design may miss by another amount.", "quench_ps": 13.8, "partly_crystallised": false, "strongest_bragg_peak_of_the_cations": 0.287, "barriers_ev": {"electrons": 2.191, "holes": 2.03}, "r2scan_gap_at_one_k_point_ev": 1.984, "largest_force_left_ev_angstrom": 0.252, "structure_from_learned_potential": {"lattice_angstrom": [[9.567, 5.524, 0.0], [-9.567, 5.524, 0.0], [0.0, 0.0, 46.609]], "sites_fractional": [["Ga", 0.9977, 0.4981, 0.5993], ["Ga", 0.1679, 0.8333, 0.6031], ["Ga", 0.996, 0.9999, 0.6045], ["Ga", 0.1632, 0.3292, 0.6014], ["Ga", 0.3311, 0.6624, 0.5992], ["Ga", 0.3289, 0.1652, 0.6005], ["Ga", 0.502, 0.4984, 0.5986], ["Ga", 0.6644, 0.8356, 0.602], ["Ga", 0.4976, 0.9976, 0.6007], ["Ga", 0.6626, 0.3305, 0.6013], ["Ga", 0.8305, 0.6652, 0.606], ["Ga", 0.8328, 0.1625, 0.6001], ["N", 0.1652, 0.6666, 0.5878], ["N", 0.3308, 0.9982, 0.5877], ["N", 0.1604, 0.1621, 0.5879], ["N", 0.3306, 0.4948, 0.5869], ["N", 0.4981, 0.8312, 0.5871], ["N", 0.4973, 0.3283, 0.587], ["N", 0.6708, 0.6711, 0.5891], ["N", 0.8324, 0.9966, 0.5878], ["N", 0.6654, 0.1636, 0.5877], ["N", 0.8296, 0.5019, 0.5886], ["N", 0.9978, 0.8321, 0.5911], ["N", 0.9989, 0.3314, 0.5873], ["Ga", 0.1667, 0.6675, 0.5459], ["Ga", 0.3327, 0.9994, 0.5461], ["Ga", 0.1652, 0.1656, 0.5463], ["Ga", 0.3325, 0.4988, 0.5455], ["Ga", 0.5005, 0.8335, 0.5457], ["Ga", 0.4996, 0.3319, 0.5456], ["Ga", 0.6688, 0.6684, 0.5467], ["Ga", 0.8338, 0.9993, 0.5462], ["Ga", 0.6665, 0.1662, 0.546], ["Ga", 0.8323, 0.5011, 0.5466], ["Ga", 0.9993, 0.8332, 0.5478], ["Ga", 0.0003, 0.3329, 0.5457], ["N", 0.0, 0.5, 0.5325], ["N", 0.1667, 0.8333, 0.5325], ["N", 0.0, 0.0, 0.5325], ["N", 0.1667, 0.3333, 0.5325], ["N", 0.3333, 0.6667, 0.5325], ["N", 0.3333, 0.1667, 0.5325], ["N", 0.5, 0.5, 0.5325], ["N", 0.6667, 0.8333, 0.5325], ["N", 0.5, 0.0, 0.5325], ["N", 0.6667, 0.3333, 0.5325], ["N", 0.8333, 0.6667, 0.5325], ["N", 0.8333, 0.1667, 0.5325], ["Ga", 0.0, 0.5, 0.4905], ["Ga", 0.1667, 0.8333, 0.4905], ["Ga", 0.0, 0.0, 0.4905], ["Ga", 0.1667, 0.3333, 0.4905], ["Ga", 0.3333, 0.6667, 0.4905], ["Ga", 0.3333, 0.1667, 0.4905], ["Ga", 0.5, 0.5, 0.4905], ["Ga", 0.6667, 0.8333, 0.4905], ["Ga", 0.5, 0.0, 0.4905], ["Ga", 0.6667, 0.3333, 0.4905], ["Ga", 0.8333, 0.6667, 0.4905], ["Ga", 0.8333, 0.1667, 0.4905], ["N", 0.1667, 0.6667, 0.4768], ["N", 0.3333, 1.0, 0.4768], ["N", 0.1667, 0.1667, 0.4768], ["N", 0.3333, 0.5, 0.4768], ["N", 0.5, 0.8333, 0.4768], ["N", 0.5, 0.3333, 0.4768], ["N", 0.6667, 0.6667, 0.4768], ["N", 0.8333, 1.0, 0.4768], ["N", 0.6667, 0.1667, 0.4768], ["N", 0.8333, 0.5, 0.4768], ["N", 0.0, 0.8333, 0.4768], ["N", 1.0, 0.3333, 0.4768], ["Ga", 0.1667, 0.6667, 0.4348], ["Ga", 0.3333, 1.0, 0.4348], ["Ga", 0.1667, 0.1667, 0.4348], ["Ga", 0.3333, 0.5, 0.4348], ["Ga", 0.5, 0.8333, 0.4348], ["Ga", 0.5, 0.3333, 0.4348], ["Ga", 0.6667, 0.6667, 0.4348], ["Ga", 0.8333, 1.0, 0.4348], ["Ga", 0.6667, 0.1667, 0.4348], ["Ga", 0.8333, 0.5, 0.4348], ["Ga", 0.0, 0.8333, 0.4348], ["Ga", 1.0, 0.3333, 0.4348], ["N", 0.0, 0.5, 0.4211], ["N", 0.1667, 0.8333, 0.4211], ["N", 0.0, 0.0, 0.4211], ["N", 0.1667, 0.3333, 0.4211], ["N", 0.3333, 0.6667, 0.4211], ["N", 0.3333, 0.1667, 0.4211], ["N", 0.5, 0.5, 0.4211], ["N", 0.6667, 0.8333, 0.4211], ["N", 0.5, 0.0, 0.4211], ["N", 0.6667, 0.3333, 0.4211], ["N", 0.8333, 0.6667, 0.4211], ["N", 0.8333, 0.1667, 0.4211], ["Ga", 0.0, 0.5, 0.3791], ["Ga", 0.1667, 0.8333, 0.3791], ["Ga", 0.0, 0.0, 0.3791], ["Ga", 0.1667, 0.3333, 0.3791], ["Ga", 0.3333, 0.6667, 0.3791], ["Ga", 0.3333, 0.1667, 0.3791], ["Ga", 0.5, 0.5, 0.3791], ["Ga", 0.6667, 0.8333, 0.3791], ["Ga", 0.5, 0.0, 0.3791], ["Ga", 0.6667, 0.3333, 0.3791], ["Ga", 0.8333, 0.6667, 0.3791], ["Ga", 0.8333, 0.1667, 0.3791], ["N", 0.1667, 0.6667, 0.3654], ["N", 0.3333, 1.0, 0.3654], ["N", 0.1667, 0.1667, 0.3654], ["N", 0.3333, 0.5, 0.3654], ["N", 0.5, 0.8333, 0.3654], ["N", 0.5, 0.3333, 0.3654], ["N", 0.6667, 0.6667, 0.3654], ["N", 0.8333, 1.0, 0.3654], ["N", 0.6667, 0.1667, 0.3654], ["N", 0.8333, 0.5, 0.3654], ["N", 0.0, 0.8333, 0.3654], ["N", 1.0, 0.3333, 0.3654], ["H", 0.3333, 1.0, 0.3435], ["H", 0.1667, 0.1667, 0.3435], ["H", 0.3333, 0.5, 0.3435], ["H", 0.5, 0.8333, 0.3435], ["H", 0.6667, 0.6667, 0.3435], ["H", 0.6667, 0.1667, 0.3435], ["H", 0.8333, 0.5, 0.3435], ["H", 0.0, 0.8333, 0.3435], ["H", 1.0, 0.3333, 0.3435], ["Ga", 0.9958, 0.502, 0.9994], ["Ga", 0.1645, 0.8349, 0.9981], ["Ga", 0.9952, 0.9965, 0.0012], ["Ga", 0.1678, 0.3277, 0.9989], ["Ga", 0.3269, 0.6703, 0.0003], ["Ga", 0.3348, 0.1634, 0.0002], ["Ga", 0.5018, 0.5032, 0.0059], ["Ga", 0.6594, 0.8312, 0.9983], ["Ga", 0.5015, 0.9998, 0.0011], ["Ga", 0.6667, 0.3312, 0.999], ["Ga", 0.8267, 0.6605, 0.0012], ["Ga", 0.8398, 0.1728, 0.9967], ["N", 0.1594, 0.6677, 0.0139], ["N", 0.3336, 0.9972, 0.0143], ["N", 0.1679, 0.1626, 0.0144], ["N", 0.3314, 0.5006, 0.0123], ["N", 0.4969, 0.8319, 0.0147], ["N", 0.5008, 0.3342, 0.013], ["N", 0.665, 0.6707, 0.0148], ["N", 0.8265, 0.0001, 0.0124], ["N", 0.6709, 0.1686, 0.0128], ["N", 0.8277, 0.4945, 0.0153], ["N", 0.9941, 0.8287, 0.0134], ["N", 0.0053, 0.337, 0.0125], ["Ga", 0.165, 0.6671, 0.0554], ["Ga", 0.333, 0.9986, 0.0556], ["Ga", 0.167, 0.1661, 0.0558], ["Ga", 0.3313, 0.5001, 0.0557], ["Ga", 0.5001, 0.8333, 0.0558], ["Ga", 0.5006, 0.332, 0.056], ["Ga", 0.6681, 0.6692, 0.0565], ["Ga", 0.8316, 0.0004, 0.0547], ["Ga", 0.6682, 0.1672, 0.055], ["Ga", 0.8328, 0.4989, 0.056], ["Ga", 1.0, 0.8327, 0.0553], ["Ga", 0.0002, 0.3338, 0.0548], ["N", 0.0, 0.5, 0.0695], ["N", 0.1667, 0.8333, 0.0695], ["N", 0.0, 0.0, 0.0695], ["N", 0.1667, 0.3333, 0.0695], ["N", 0.3333, 0.6667, 0.0695], ["N", 0.3333, 0.1667, 0.0695], ["N", 0.5, 0.5, 0.0695], ["N", 0.6667, 0.8333, 0.0695], ["N", 0.5, 0.0, 0.0695], ["N", 0.6667, 0.3333, 0.0695], ["N", 0.8333, 0.6667, 0.0695], ["N", 0.8333, 0.1667, 0.0695], ["Ga", 0.0, 0.5, 0.1114], ["Ga", 0.1667, 0.8333, 0.1114], ["Ga", 0.0, 0.0, 0.1114], ["Ga", 0.1667, 0.3333, 0.1114], ["Ga", 0.3333, 0.6667, 0.1114], ["Ga", 0.3333, 0.1667, 0.1114], ["Ga", 0.5, 0.5, 0.1114], ["Ga", 0.6667, 0.8333, 0.1114], ["Ga", 0.5, 0.0, 0.1114], ["Ga", 0.6667, 0.3333, 0.1114], ["Ga", 0.8333, 0.6667, 0.1114], ["Ga", 0.8333, 0.1667, 0.1114], ["N", 0.1667, 0.6667, 0.1252], ["N", 0.3333, 1.0, 0.1252], ["N", 0.1667, 0.1667, 0.1252], ["N", 0.3333, 0.5, 0.1252], ["N", 0.5, 0.8333, 0.1252], ["N", 0.5, 0.3333, 0.1252], ["N", 0.6667, 0.6667, 0.1252], ["N", 0.8333, 1.0, 0.1252], ["N", 0.6667, 0.1667, 0.1252], ["N", 0.8333, 0.5, 0.1252], ["N", 0.0, 0.8333, 0.1252], ["N", 1.0, 0.3333, 0.1252], ["Ga", 0.1667, 0.6667, 0.1672], ["Ga", 0.3333, 1.0, 0.1672], ["Ga", 0.1667, 0.1667, 0.1672], ["Ga", 0.3333, 0.5, 0.1672], ["Ga", 0.5, 0.8333, 0.1672], ["Ga", 0.5, 0.3333, 0.1672], ["Ga", 0.6667, 0.6667, 0.1672], ["Ga", 0.8333, 1.0, 0.1672], ["Ga", 0.6667, 0.1667, 0.1672], ["Ga", 0.8333, 0.5, 0.1672], ["Ga", 0.0, 0.8333, 0.1672], ["Ga", 1.0, 0.3333, 0.1672], ["N", 0.0, 0.5, 0.1809], ["N", 0.1667, 0.8333, 0.1809], ["N", 0.0, 0.0, 0.1809], ["N", 0.1667, 0.3333, 0.1809], ["N", 0.3333, 0.6667, 0.1809], ["N", 0.3333, 0.1667, 0.1809], ["N", 0.5, 0.5, 0.1809], ["N", 0.6667, 0.8333, 0.1809], ["N", 0.5, 0.0, 0.1809], ["N", 0.6667, 0.3333, 0.1809], ["N", 0.8333, 0.6667, 0.1809], ["N", 0.8333, 0.1667, 0.1809], ["Ga", 0.0, 0.5, 0.2229], ["Ga", 0.1667, 0.8333, 0.2229], ["Ga", 0.0, 0.0, 0.2229], ["Ga", 0.1667, 0.3333, 0.2229], ["Ga", 0.3333, 0.6667, 0.2229], ["Ga", 0.3333, 0.1667, 0.2229], ["Ga", 0.5, 0.5, 0.2229], ["Ga", 0.6667, 0.8333, 0.2229], ["Ga", 0.5, 0.0, 0.2229], ["Ga", 0.6667, 0.3333, 0.2229], ["Ga", 0.8333, 0.6667, 0.2229], ["Ga", 0.8333, 0.1667, 0.2229], ["N", 0.1667, 0.6667, 0.2366], ["N", 0.3333, 1.0, 0.2366], ["N", 0.1667, 0.1667, 0.2366], ["N", 0.3333, 0.5, 0.2366], ["N", 0.5, 0.8333, 0.2366], ["N", 0.5, 0.3333, 0.2366], ["N", 0.6667, 0.6667, 0.2366], ["N", 0.8333, 1.0, 0.2366], ["N", 0.6667, 0.1667, 0.2366], ["N", 0.8333, 0.5, 0.2366], ["N", 0.0, 0.8333, 0.2366], ["N", 1.0, 0.3333, 0.2366], ["H", 0.3333, 1.0, 0.2585], ["H", 0.1667, 0.1667, 0.2585], ["H", 0.3333, 0.5, 0.2585], ["H", 0.5, 0.8333, 0.2585], ["H", 0.6667, 0.6667, 0.2585], ["H", 0.6667, 0.1667, 0.2585], ["H", 0.8333, 0.5, 0.2585], ["H", 0.0, 0.8333, 0.2585], ["H", 1.0, 0.3333, 0.2585], ["O", 0.9403, 0.6921, 0.6979], ["O", 0.1115, 0.6575, 0.7506], ["O", 0.3808, 0.9565, 0.7452], ["Hf", 0.0458, 0.647, 0.6673], ["O", 0.9944, 0.8701, 0.8891], ["O", 0.6856, 0.3304, 0.9572], ["Si", 0.8058, 0.6841, 0.6811], ["Hf", 0.5718, 0.1414, 0.9277], ["O", 0.8448, 0.1636, 0.6399], ["Hf", 0.3365, 0.0159, 0.666], ["O", 0.7561, 0.1603, 0.6904], ["O", 0.8231, 0.5312, 0.916], ["Hf", 0.7082, 0.0163, 0.8761], ["Hf", 0.5985, 0.1973, 0.8198], ["O", 0.3762, 0.1526, 0.9621], ["O", 0.6799, 0.3445, 0.7292], ["O", 0.5727, 0.9707, 0.909], ["Hf", 0.4721, 0.8157, 0.94], ["O", 0.9059, 0.4588, 0.689], ["Si", 0.8955, 0.5263, 0.8253], ["O", 0.298, 0.1379, 0.6395], ["O", 0.4374, 0.5079, 0.837], ["O", 0.3578, 0.3301, 0.7904], ["Hf", 0.9492, 0.678, 0.8904], ["O", 0.0042, 0.6483, 0.8049], ["Hf", 0.2871, 0.7535, 0.7272], ["O", 0.1619, 0.8848, 0.9604], ["O", 0.6085, 0.7902, 0.9603], ["O", 0.6598, 0.8717, 0.6415], ["O", 0.7022, 0.9341, 0.799], ["O", 0.3377, 0.3263, 0.6857], ["Si", 0.6461, 0.7719, 0.7897], ["O", 0.8866, 0.6485, 0.7575], ["Hf", 0.0111, 0.242, 0.7365], ["O", 0.5335, 0.2642, 0.9013], ["O", 0.5751, 0.5106, 0.8796], ["O", 0.4653, 0.6432, 0.6844], ["O", 0.2068, 0.3375, 0.7463], ["O", 0.1629, 0.0887, 0.8428], ["O", 0.6267, 0.9086, 0.6973], ["O", 0.1804, 0.3244, 0.6411], ["O", 0.9868, 0.0195, 0.963], ["O", 0.6927, 0.7733, 0.7569], ["O", 0.854, 0.5989, 0.852], ["O", 0.7318, 0.4254, 0.8148], ["Si", 0.0964, 0.1493, 0.9447], ["Si", 0.3525, 0.3475, 0.7563], ["Hf", 0.449, 0.6402, 0.8696], ["O", 0.9183, 0.1224, 0.7689], ["O", 0.4955, 0.1669, 0.6908], ["O", 0.7885, 0.2037, 0.9062], ["Si", 0.1711, 0.5551, 0.899], ["O", 0.0162, 0.1746, 0.9171], ["Hf", 0.3639, 0.4804, 0.6586], ["O", 0.7619, 0.5982, 0.965], ["O", 0.8847, 0.224, 0.9582], ["O", 0.6725, 0.0494, 0.7496], ["O", 0.6988, 0.6921, 0.8115], ["O", 0.1171, 0.664, 0.8931], ["O", 0.1747, 0.8233, 0.6433], ["O", 0.4231, 0.7038, 0.7356], ["Hf", 0.5862, 0.69, 0.7216], ["Si", 0.9308, 0.2616, 0.9253], ["O", 0.9879, 0.4856, 0.6387], ["O", 0.9959, 0.1447, 0.6964], ["Si", 0.81, 0.4971, 0.95], ["O", 0.5146, 0.4952, 0.6371], ["O", 0.1849, 0.0126, 0.688], ["O", 0.6627, 0.5577, 0.6964], ["O", 0.1932, 0.6545, 0.6909], ["Hf", 0.5807, 0.0616, 0.7153], ["O", 0.7881, 0.8174, 0.6885], ["Si", 0.0375, 0.7181, 0.7728], ["O", 0.9016, 0.0633, 0.8678], ["Si", 0.326, 0.9478, 0.7785], ["O", 0.1218, 0.3102, 0.8293], ["O", 0.6226, 0.0939, 0.85], ["O", 0.6681, 0.3158, 0.64], ["O", 0.3447, 0.6473, 0.6383], ["O", 0.3641, 0.9976, 0.92], ["O", 0.3083, 0.7028, 0.9629], ["Hf", 0.073, 0.0692, 0.8801], ["O", 0.4233, 0.0855, 0.7973], ["O", 0.2099, 0.5615, 0.8101], ["O", 0.4063, 0.7492, 0.8423], ["O", 0.847, 0.6648, 0.6475], ["O", 0.9654, 0.4371, 0.8367], ["Si", 0.76, 0.0741, 0.7792], ["O", 0.3756, 0.2305, 0.74], ["Hf", 0.5146, 0.343, 0.7106], ["Si", 0.475, 0.3361, 0.8806], ["O", 0.6278, 0.8049, 0.8752], ["O", 0.3112, 0.2911, 0.8783], ["O", 0.191, 0.2952, 0.9609], ["O", 0.5026, 0.3053, 0.8448], ["O", 0.5351, 0.005, 0.9619], ["Hf", 0.4776, 0.8126, 0.6636], ["O", 0.1955, 0.5048, 0.8668], ["O", 0.9505, 0.3751, 0.7408], ["O", 0.3999, 0.9008, 0.6933], ["O", 0.3413, 0.6399, 0.9073], ["O", 0.1544, 0.8853, 0.7767], ["Hf", 0.2855, 0.2834, 0.8307], ["O", 0.3364, 0.8187, 0.7924], ["O", 0.4764, 0.6883, 0.7921], ["O", 0.1807, 0.0891, 0.9246], ["O", 0.981, 0.018, 0.6445], ["O", 0.4685, 0.97, 0.6399], ["O", 0.4843, 0.4862, 0.7393], ["Hf", 0.8762, 0.4976, 0.7302], ["Si", 0.2669, 0.0205, 0.9422], ["Hf", 0.8167, 0.3111, 0.6598], ["O", 0.7407, 0.1902, 0.7962], ["Hf", 0.1529, 0.1526, 0.6696], ["O", 0.9586, 0.5229, 0.9619], ["Si", 0.1199, 0.451, 0.835], ["Hf", 0.8117, 0.0085, 0.6721], ["O", 0.0542, 0.4208, 0.9163], ["Si", 0.3601, 0.7061, 0.8095], ["Hf", 0.6338, 0.5299, 0.8366]]}, "structure_after_r2scan": {"lattice_angstrom": [[9.567, 5.524, 0.0], [-9.567, 5.524, 0.0], [0.0, 0.0, 46.609]], "sites_fractional": [["Ga", 0.998, 0.4961, 0.5999], ["Ga", 0.169, 0.8326, 0.604], ["Ga", 0.9979, 0.0002, 0.6047], ["Ga", 0.1657, 0.3296, 0.6018], ["Ga", 0.3319, 0.662, 0.5998], ["Ga", 0.3307, 0.1644, 0.601], ["Ga", 0.5035, 0.4988, 0.599], ["Ga", 0.6669, 0.836, 0.602], ["Ga", 0.4992, 0.9978, 0.6011], ["Ga", 0.6625, 0.3292, 0.6013], ["Ga", 0.8317, 0.6651, 0.6058], ["Ga", 0.8344, 0.1626, 0.6004], ["N", 0.1654, 0.6656, 0.5884], ["N", 0.3317, 0.9972, 0.5881], ["N", 0.1627, 0.1623, 0.5883], ["N", 0.3323, 0.4954, 0.5871], ["N", 0.4992, 0.8309, 0.5875], ["N", 0.4978, 0.3285, 0.5872], ["N", 0.672, 0.671, 0.589], ["N", 0.8345, 0.9972, 0.5879], ["N", 0.6669, 0.1632, 0.5877], ["N", 0.8304, 0.5007, 0.5888], ["N", 0.9997, 0.8323, 0.5913], ["N", 0.0009, 0.331, 0.5876], ["Ga", 0.1666, 0.6674, 0.5463], ["Ga", 0.3328, 0.9992, 0.5464], ["Ga", 0.1655, 0.1657, 0.5465], ["Ga", 0.3326, 0.4989, 0.5457], ["Ga", 0.5005, 0.8334, 0.546], ["Ga", 0.4995, 0.332, 0.5457], ["Ga", 0.6689, 0.6683, 0.5466], ["Ga", 0.8341, 0.9995, 0.5463], ["Ga", 0.6666, 0.1661, 0.5461], ["Ga", 0.8324, 0.5009, 0.5467], ["Ga", 0.9998, 0.8334, 0.5479], ["Ga", 0.0006, 0.3329, 0.5459], ["N", 0.0, 0.5, 0.5325], ["N", 0.1667, 0.8333, 0.5325], ["N", 0.0, 0.0, 0.5325], ["N", 0.1667, 0.3333, 0.5325], ["N", 0.3333, 0.6667, 0.5325], ["N", 0.3333, 0.1667, 0.5325], ["N", 0.5, 0.5, 0.5325], ["N", 0.6667, 0.8333, 0.5325], ["N", 0.5, 0.0, 0.5325], ["N", 0.6667, 0.3333, 0.5325], ["N", 0.8333, 0.6667, 0.5325], ["N", 0.8333, 0.1667, 0.5325], ["Ga", 0.0, 0.5, 0.4905], ["Ga", 0.1667, 0.8333, 0.4905], ["Ga", 0.0, 0.0, 0.4905], ["Ga", 0.1667, 0.3333, 0.4905], ["Ga", 0.3333, 0.6667, 0.4905], ["Ga", 0.3333, 0.1667, 0.4905], ["Ga", 0.5, 0.5, 0.4905], ["Ga", 0.6667, 0.8333, 0.4905], ["Ga", 0.5, 0.0, 0.4905], ["Ga", 0.6667, 0.3333, 0.4905], ["Ga", 0.8333, 0.6667, 0.4905], ["Ga", 0.8333, 0.1667, 0.4905], ["N", 0.1667, 0.6667, 0.4768], ["N", 0.3333, 1.0, 0.4768], ["N", 0.1667, 0.1667, 0.4768], ["N", 0.3333, 0.5, 0.4768], ["N", 0.5, 0.8333, 0.4768], ["N", 0.5, 0.3333, 0.4768], ["N", 0.6667, 0.6667, 0.4768], ["N", 0.8333, 1.0, 0.4768], ["N", 0.6667, 0.1667, 0.4768], ["N", 0.8333, 0.5, 0.4768], ["N", 0.0, 0.8333, 0.4768], ["N", 1.0, 0.3333, 0.4768], ["Ga", 0.1667, 0.6667, 0.4348], ["Ga", 0.3333, 1.0, 0.4348], ["Ga", 0.1667, 0.1667, 0.4348], ["Ga", 0.3333, 0.5, 0.4348], ["Ga", 0.5, 0.8333, 0.4348], ["Ga", 0.5, 0.3333, 0.4348], ["Ga", 0.6667, 0.6667, 0.4348], ["Ga", 0.8333, 1.0, 0.4348], ["Ga", 0.6667, 0.1667, 0.4348], ["Ga", 0.8333, 0.5, 0.4348], ["Ga", 0.0, 0.8333, 0.4348], ["Ga", 1.0, 0.3333, 0.4348], ["N", 0.0, 0.5, 0.4211], ["N", 0.1667, 0.8333, 0.4211], ["N", 0.0, 0.0, 0.4211], ["N", 0.1667, 0.3333, 0.4211], ["N", 0.3333, 0.6667, 0.4211], ["N", 0.3333, 0.1667, 0.4211], ["N", 0.5, 0.5, 0.4211], ["N", 0.6667, 0.8333, 0.4211], ["N", 0.5, 0.0, 0.4211], ["N", 0.6667, 0.3333, 0.4211], ["N", 0.8333, 0.6667, 0.4211], ["N", 0.8333, 0.1667, 0.4211], ["Ga", 0.0, 0.5, 0.3791], ["Ga", 0.1667, 0.8333, 0.3791], ["Ga", 0.0, 0.0, 0.3791], ["Ga", 0.1667, 0.3333, 0.3791], ["Ga", 0.3333, 0.6667, 0.3791], ["Ga", 0.3333, 0.1667, 0.3791], ["Ga", 0.5, 0.5, 0.3791], ["Ga", 0.6667, 0.8333, 0.3791], ["Ga", 0.5, 0.0, 0.3791], ["Ga", 0.6667, 0.3333, 0.3791], ["Ga", 0.8333, 0.6667, 0.3791], ["Ga", 0.8333, 0.1667, 0.3791], ["N", 0.1667, 0.6667, 0.3654], ["N", 0.3333, 1.0, 0.3654], ["N", 0.1667, 0.1667, 0.3654], ["N", 0.3333, 0.5, 0.3654], ["N", 0.5, 0.8333, 0.3654], ["N", 0.5, 0.3333, 0.3654], ["N", 0.6667, 0.6667, 0.3654], ["N", 0.8333, 1.0, 0.3654], ["N", 0.6667, 0.1667, 0.3654], ["N", 0.8333, 0.5, 0.3654], ["N", 0.0, 0.8333, 0.3654], ["N", 1.0, 0.3333, 0.3654], ["H", 0.3333, 1.0, 0.3435], ["H", 0.1667, 0.1667, 0.3435], ["H", 0.3333, 0.5, 0.3435], ["H", 0.5, 0.8333, 0.3435], ["H", 0.6667, 0.6667, 0.3435], ["H", 0.6667, 0.1667, 0.3435], ["H", 0.8333, 0.5, 0.3435], ["H", 0.0, 0.8333, 0.3435], ["H", 1.0, 0.3333, 0.3435], ["Ga", 0.9974, 0.5041, 0.9996], ["Ga", 0.1675, 0.8395, 0.9969], ["Ga", 0.997, 0.9996, 0.0013], ["Ga", 0.168, 0.3301, 0.9987], ["Ga", 0.3326, 0.6752, 0.9995], ["Ga", 0.3356, 0.1655, 0.0], ["Ga", 0.504, 0.5054, 0.0056], ["Ga", 0.6642, 0.835, 0.9991], ["Ga", 0.5038, 0.0001, 0.9994], ["Ga", 0.668, 0.3328, 0.0001], ["Ga", 0.8286, 0.6633, 0.0016], ["Ga", 0.8402, 0.1745, 0.9981], ["N", 0.1636, 0.6716, 0.0129], ["N", 0.3366, 0.9997, 0.0135], ["N", 0.1695, 0.1658, 0.0142], ["N", 0.3332, 0.5027, 0.012], ["N", 0.5009, 0.8355, 0.0147], ["N", 0.5016, 0.3357, 0.0133], ["N", 0.6669, 0.6723, 0.0152], ["N", 0.8302, 0.0033, 0.0133], ["N", 0.6708, 0.1688, 0.0131], ["N", 0.8298, 0.4972, 0.0157], ["N", 0.9975, 0.8319, 0.013], ["N", 0.0069, 0.3401, 0.0131], ["Ga", 0.1657, 0.6679, 0.0548], ["Ga", 0.3336, 0.9987, 0.0551], ["Ga", 0.1672, 0.1666, 0.0556], ["Ga", 0.3314, 0.5005, 0.0554], ["Ga", 0.5004, 0.8341, 0.0556], ["Ga", 0.5004, 0.3322, 0.056], ["Ga", 0.6681, 0.6692, 0.0566], ["Ga", 0.8321, 0.0007, 0.0551], ["Ga", 0.6675, 0.1664, 0.0551], ["Ga", 0.8331, 0.4992, 0.0563], ["Ga", 0.0006, 0.8331, 0.0551], ["Ga", 0.0006, 0.3344, 0.0549], ["N", 0.0, 0.5, 0.0695], ["N", 0.1667, 0.8333, 0.0695], ["N", 0.0, 0.0, 0.0695], ["N", 0.1667, 0.3333, 0.0695], ["N", 0.3333, 0.6667, 0.0695], ["N", 0.3333, 0.1667, 0.0695], ["N", 0.5, 0.5, 0.0695], ["N", 0.6667, 0.8333, 0.0695], ["N", 0.5, 0.0, 0.0695], ["N", 0.6667, 0.3333, 0.0695], ["N", 0.8333, 0.6667, 0.0695], ["N", 0.8333, 0.1667, 0.0695], ["Ga", 0.0, 0.5, 0.1114], ["Ga", 0.1667, 0.8333, 0.1114], ["Ga", 0.0, 0.0, 0.1114], ["Ga", 0.1667, 0.3333, 0.1114], ["Ga", 0.3333, 0.6667, 0.1114], ["Ga", 0.3333, 0.1667, 0.1114], ["Ga", 0.5, 0.5, 0.1114], ["Ga", 0.6667, 0.8333, 0.1114], ["Ga", 0.5, 0.0, 0.1114], ["Ga", 0.6667, 0.3333, 0.1114], ["Ga", 0.8333, 0.6667, 0.1114], ["Ga", 0.8333, 0.1667, 0.1114], ["N", 0.1667, 0.6667, 0.1252], ["N", 0.3333, 1.0, 0.1252], ["N", 0.1667, 0.1667, 0.1252], ["N", 0.3333, 0.5, 0.1252], ["N", 0.5, 0.8333, 0.1252], ["N", 0.5, 0.3333, 0.1252], ["N", 0.6667, 0.6667, 0.1252], ["N", 0.8333, 1.0, 0.1252], ["N", 0.6667, 0.1667, 0.1252], ["N", 0.8333, 0.5, 0.1252], ["N", 0.0, 0.8333, 0.1252], ["N", 1.0, 0.3333, 0.1252], ["Ga", 0.1667, 0.6667, 0.1672], ["Ga", 0.3333, 1.0, 0.1672], ["Ga", 0.1667, 0.1667, 0.1672], ["Ga", 0.3333, 0.5, 0.1672], ["Ga", 0.5, 0.8333, 0.1672], ["Ga", 0.5, 0.3333, 0.1672], ["Ga", 0.6667, 0.6667, 0.1672], ["Ga", 0.8333, 1.0, 0.1672], ["Ga", 0.6667, 0.1667, 0.1672], ["Ga", 0.8333, 0.5, 0.1672], ["Ga", 0.0, 0.8333, 0.1672], ["Ga", 1.0, 0.3333, 0.1672], ["N", 0.0, 0.5, 0.1809], ["N", 0.1667, 0.8333, 0.1809], ["N", 0.0, 0.0, 0.1809], ["N", 0.1667, 0.3333, 0.1809], ["N", 0.3333, 0.6667, 0.1809], ["N", 0.3333, 0.1667, 0.1809], ["N", 0.5, 0.5, 0.1809], ["N", 0.6667, 0.8333, 0.1809], ["N", 0.5, 0.0, 0.1809], ["N", 0.6667, 0.3333, 0.1809], ["N", 0.8333, 0.6667, 0.1809], ["N", 0.8333, 0.1667, 0.1809], ["Ga", 0.0, 0.5, 0.2229], ["Ga", 0.1667, 0.8333, 0.2229], ["Ga", 0.0, 0.0, 0.2229], ["Ga", 0.1667, 0.3333, 0.2229], ["Ga", 0.3333, 0.6667, 0.2229], ["Ga", 0.3333, 0.1667, 0.2229], ["Ga", 0.5, 0.5, 0.2229], ["Ga", 0.6667, 0.8333, 0.2229], ["Ga", 0.5, 0.0, 0.2229], ["Ga", 0.6667, 0.3333, 0.2229], ["Ga", 0.8333, 0.6667, 0.2229], ["Ga", 0.8333, 0.1667, 0.2229], ["N", 0.1667, 0.6667, 0.2366], ["N", 0.3333, 1.0, 0.2366], ["N", 0.1667, 0.1667, 0.2366], ["N", 0.3333, 0.5, 0.2366], ["N", 0.5, 0.8333, 0.2366], ["N", 0.5, 0.3333, 0.2366], ["N", 0.6667, 0.6667, 0.2366], ["N", 0.8333, 1.0, 0.2366], ["N", 0.6667, 0.1667, 0.2366], ["N", 0.8333, 0.5, 0.2366], ["N", 0.0, 0.8333, 0.2366], ["N", 1.0, 0.3333, 0.2366], ["H", 0.3333, 1.0, 0.2585], ["H", 0.1667, 0.1667, 0.2585], ["H", 0.3333, 0.5, 0.2585], ["H", 0.5, 0.8333, 0.2585], ["H", 0.6667, 0.6667, 0.2585], ["H", 0.6667, 0.1667, 0.2585], ["H", 0.8333, 0.5, 0.2585], ["H", 0.0, 0.8333, 0.2585], ["H", 1.0, 0.3333, 0.2585], ["O", 0.9433, 0.6996, 0.6977], ["O", 0.152, 0.671, 0.7589], ["O", 0.3958, 0.9499, 0.7471], ["Hf", 0.0417, 0.6439, 0.6674], ["O", 0.9762, 0.8589, 0.8908], ["O", 0.6841, 0.3339, 0.9591], ["Si", 0.8081, 0.6878, 0.6804], ["Hf", 0.573, 0.1501, 0.9275], ["O", 0.8455, 0.1642, 0.64], ["Hf", 0.3445, 0.0178, 0.6675], ["O", 0.7596, 0.16, 0.6911], ["O", 0.8203, 0.5293, 0.9169], ["Hf", 0.6393, 0.949, 0.8709], ["Hf", 0.6064, 0.2077, 0.8203], ["O", 0.3678, 0.1603, 0.9614], ["O", 0.6903, 0.3715, 0.7334], ["O", 0.5691, 0.9815, 0.9068], ["Hf", 0.4965, 0.816, 0.937], ["O", 0.8789, 0.4601, 0.6878], ["Si", 0.9053, 0.536, 0.8256], ["O", 0.3048, 0.1375, 0.6401], ["O", 0.4537, 0.522, 0.8358], ["O", 0.3691, 0.3379, 0.7921], ["Hf", 0.9454, 0.6724, 0.8915], ["O", 0.0131, 0.6657, 0.807], ["Hf", 0.2916, 0.7469, 0.7283], ["O", 0.1662, 0.8915, 0.9591], ["O", 0.6315, 0.8053, 0.9607], ["O", 0.6664, 0.8724, 0.6415], ["O", 0.7269, 0.9508, 0.7991], ["O", 0.3441, 0.3284, 0.6863], ["Si", 0.6671, 0.7891, 0.7893], ["O", 0.9255, 0.6727, 0.7565], ["Hf", 0.0266, 0.2562, 0.7358], ["O", 0.5456, 0.2909, 0.9039], ["O", 0.6137, 0.541, 0.8775], ["O", 0.4608, 0.6446, 0.6857], ["O", 0.2192, 0.3488, 0.7476], ["O", 0.1622, 0.1269, 0.8524], ["O", 0.6313, 0.9076, 0.6977], ["O", 0.1871, 0.3271, 0.6415], ["O", 0.9855, 0.0211, 0.9632], ["O", 0.7053, 0.7815, 0.7563], ["O", 0.8596, 0.6005, 0.8526], ["O", 0.7438, 0.4361, 0.8138], ["Si", 0.0871, 0.152, 0.9443], ["Si", 0.3629, 0.3547, 0.7579], ["Hf", 0.4425, 0.6005, 0.8766], ["O", 0.9343, 0.144, 0.7688], ["O", 0.5045, 0.1651, 0.6938], ["O", 0.7762, 0.2267, 0.9108], ["Si", 0.1666, 0.5517, 0.9006], ["O", 0.9952, 0.1683, 0.917], ["Hf", 0.3683, 0.4819, 0.6596], ["O", 0.7626, 0.6016, 0.9656], ["O", 0.8897, 0.2269, 0.9603], ["O", 0.6853, 0.0634, 0.7509], ["O", 0.723, 0.7126, 0.8112], ["O", 0.116, 0.6624, 0.8935], ["O", 0.1779, 0.8213, 0.6443], ["O", 0.4344, 0.7079, 0.7372], ["Hf", 0.593, 0.6932, 0.7218], ["Si", 0.9178, 0.2644, 0.927], ["O", 0.9846, 0.4795, 0.6394], ["O", 0.0049, 0.1499, 0.6965], ["Si", 0.8082, 0.4979, 0.951], ["O", 0.5191, 0.5012, 0.6376], ["O", 0.1936, 0.0168, 0.6891], ["O", 0.6634, 0.5634, 0.6958], ["O", 0.1672, 0.6375, 0.6953], ["Hf", 0.5833, 0.0507, 0.7165], ["O", 0.7946, 0.8231, 0.688], ["Si", 0.0654, 0.7336, 0.7754], ["O", 0.841, 0.0151, 0.8687], ["Si", 0.3524, 0.9625, 0.7807], ["O", 0.1456, 0.3426, 0.825], ["O", 0.5989, 0.0825, 0.8491], ["O", 0.6574, 0.3056, 0.64], ["O", 0.3456, 0.6484, 0.639], ["O", 0.3635, 0.0182, 0.9173], ["O", 0.3356, 0.7165, 0.9621], ["Hf", 0.0223, 0.049, 0.8828], ["O", 0.4447, 0.1163, 0.7944], ["O", 0.2431, 0.6119, 0.817], ["O", 0.471, 0.7716, 0.8478], ["O", 0.8489, 0.6666, 0.6471], ["O", 0.9807, 0.4509, 0.836], ["Si", 0.7766, 0.0918, 0.7801], ["O", 0.3828, 0.236, 0.7414], ["Hf", 0.5224, 0.3463, 0.7124], ["Si", 0.5047, 0.3666, 0.8812], ["O", 0.5872, 0.7673, 0.8956], ["O", 0.3583, 0.3698, 0.8809], ["O", 0.1823, 0.2981, 0.9601], ["O", 0.5129, 0.3168, 0.8465], ["O", 0.5393, 0.0083, 0.9602], ["Hf", 0.4851, 0.814, 0.6631], ["O", 0.2008, 0.5059, 0.8683], ["O", 0.9706, 0.3941, 0.7376], ["O", 0.3965, 0.8906, 0.6933], ["O", 0.3295, 0.6232, 0.9105], ["O", 0.1818, 0.8993, 0.7803], ["Hf", 0.2977, 0.3044, 0.833], ["O", 0.3894, 0.8685, 0.802], ["O", 0.4985, 0.7109, 0.7938], ["O", 0.1686, 0.0927, 0.9232], ["O", 0.9872, 0.0218, 0.6447], ["O", 0.4735, 0.9718, 0.6404], ["O", 0.4945, 0.492, 0.7407], ["Hf", 0.8861, 0.511, 0.7298], ["Si", 0.264, 0.0302, 0.9404], ["Hf", 0.8084, 0.3072, 0.6601], ["O", 0.756, 0.2025, 0.7986], ["Hf", 0.1605, 0.1544, 0.6699], ["O", 0.9583, 0.525, 0.9623], ["Si", 0.139, 0.4759, 0.8353], ["Hf", 0.8204, 0.0146, 0.6723], ["O", 0.0485, 0.4176, 0.917], ["Si", 0.4018, 0.7408, 0.8151], ["Hf", 0.6474, 0.5429, 0.8339]]}, "definitions": "The barrier for holes is the channel's valence edge less the insulator's, and that for electrons is the insulator's conduction edge less the channel's. By our own rule, the glass's valence edge passes over one filled level for every 20 anions, which in oxides usually puts it 0.2 to 0.7 eV under the highest, and with nitrogen can put it further. Its conduction edge passes over up to as many empty levels that are spread over fewer than ten atoms.", "run_times": ["r²SCAN and HSE06 on the channel's crystal (4 atoms): 11 s on 16 vCPUs (Intel Xeon).", "melt, quench and vibrations of the glass with PET-MAD, 6 runs (105 atoms): 1,187 to 1,259 s each on 4 vCPUs (Intel Xeon).", "r²SCAN relaxation of the glass in the DFT code, 6 runs (105 atoms): 178 to 429 s each on 16 vCPUs (AMD EPYC, Intel Xeon).", "levels of the glass in the DFT code, once with HSE06 and twice with dielectric-dependent PBE0, 6 runs (105 atoms): 356 to 573 s each on 16 vCPUs (AMD EPYC, Intel Xeon).", "melt and quench of the insulator on the channel with PET-MAD, 10 runs (288 atoms): 1,500 to 2,247 s each on 16 vCPUs (AMD EPYC).", "r²SCAN relaxation of the stack in the DFT code, 10 runs (378 atoms): 423 to 1,807 s each on 16 vCPUs (AMD EPYC, Intel Xeon)."]}